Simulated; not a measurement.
{"formula": "LaPd", "space_group": "Cmcm", "property": "plasma frequency and Fermi velocity", "method": {"name": "r²SCAN", "program": "The DFT code and BoltzTraP2 26.3.1", "known_error": "In our tests on 28 metals, its plasma frequencies missed the measured ones by 13% in the median and were mostly too high, most of all in the magnets Fe and FeSn, at 1.7 and 2.6 times the measured."}, "notes": ["BoltzTraP2 interpolated the bands from 318 irreducible k-points. The sums over the Fermi surface are at 300 K, without spin–orbit coupling. The plasma frequency is Drude's, unscreened. All electrons are taken to have one mean free path λ, which isn't calculated. Correlations that make electrons heavier are left out."], "values": {"plasma_frequency_eV": 4.74, "rms_fermi_velocity_1e5_m_per_s": 5.6, "resistivity_times_mean_free_path_1e-16_ohm_m2": 12.6, "lowest_plasma_frequency_eV": 3.97, "highest_plasma_frequency_eV": 5.41, "resistivity_times_mean_free_path_along_best_axis_1e-16_ohm_m2": 9.51, "resistivity_times_mean_free_path_along_worst_axis_1e-16_ohm_m2": 17.8}, "structure": {"cell": {"a": 3.97, "b": 11.091, "c": 4.653}, "sites": [["La", "4c", 0, 0.1345, 0.25], ["Pd", "4c", 0, 0.4121, 0.25]], "relaxed_in": "r²SCAN", "starting_structure": "a calculated one from the Materials Project"}, "ground_state": {"method": "r²SCAN", "program": "dft", "energy_above_hull_meV_per_atom": 0, "magnetic_order": "none"}, "notes_on_the_results": {"notes": ["The plasma frequency is 5.41 eV along c, 4.73 along a and 3.97 along b, with a root mean square of 4.74.", "The resistivity times λ is 9.51 × 10⁻¹⁶ Ω m² along c, 13.1 along a and 17.8 along b, with a harmonic mean of 12.6."]}, "run_times": {"this_property": ["r²SCAN single point with band energies, 3 runs (4 atoms, 420 k-points): from 12 s (bands at 320 k-points) to 27 s (bands at 318 k-points) on 4 vCPUs (AMD EPYC), summing to 58 s.", "BoltzTraP2, band interpolation and Boltzmann transport, 2 runs (4 atoms, 4 bands): 3 s (136 irreducible k-points) and 3 s (318 irreducible k-points) on 4 vCPUs (AMD EPYC).", "Together these used 4.3 vCPU-minutes."]}}